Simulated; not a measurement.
{"formula": "YAl3N4", "space_group": "Cm", "property": "a dopant's or impurity's charge states, levels and formation energy", "of": {"defect": "interstitial Ar"}, "series": ["Guests between the atoms in YAl3N4 (Cm)", "Ar between the atoms in different crystals"], "results": {"r²SCAN": {"method": {"name": "r²SCAN supercell at one k-point, searched from several starting structures in PBEsol, corrected for its size, and set against HSE06's band edges", "program": "VASP 6.6.1 for the supercells and the alignment of the band edges, and our DFT code for the host's permittivities, gap in HSE06 and competing phases, with our own scripts for the search, the relaxations and the size correction", "known_error": "As it's run here, against 10 measured levels of interstitials (all in Si or Ge), this method was 0.08 eV off on average, or 7% of the gap (18% at worst), where guessing mid-gap is 27% off. Any that it didn't find in the gap (2) count as at its edge. That passed our mark. The tests of the method as it's run here weren't blind: the calculation, and our rules for which values count, were refined after results on those cases had been seen, though nothing was fitted to them. Formation energies were checked only for 8 interstitial 3d metals in Si, and were 0.43 eV (16%) from measured ones on average, and mostly too low.", "formation_energies": "They are VASP's, and aren't shifted to our DFT code's, since no repeat in that code gave one. Only one of the host's elements is set by our DFT code's formation energy of the host. VASP's PAW files here are lighter, and on 247 binary compounds such files' formation energies differed from our DFT code's by 2% on average, but by up to 0.6 eV an ion in oxides."}, "values": {"stable_charges": null, "transition_levels": null, "formation_energy_with_fermi_level_at_valence_band_top_eV": null, "formation_energy_with_fermi_level_in_mid_gap_eV": null}}, "HSE06": {"method": {"name": "HSE06 supercell at one k-point, with the atoms relaxed from where r²SCAN left them after a search in PBEsol, and also from where the other hybrid did, and corrected for its size", "program": "Our DFT code, after the semilocal runs in VASP 6.6.1, with our own scripts for the search, the relaxations and the size correction", "known_error": "As it's run here, against 9 measured levels of interstitials (all in Si or Ge), this method was 0.13 eV off on average, or 12% of the gap (28% at worst), where guessing mid-gap is 26% off. Any that it didn't find in the gap (2) count as at its edge. That missed our pass mark, since it lacked over a fifth of the levels. It gave no value for 1 more. The tests of the method as it's run here weren't blind: the calculation, and our rules for which values count, were refined after results on those cases had been seen, though nothing was fitted to them."}, "values": {"stable_charges": null, "transition_levels": null}}, "DD-RSH-CAM": {"method": {"name": "DD-RSH-CAM supercell at one k-point, with the atoms relaxed from where r²SCAN left them after a search in PBEsol, and also from where the other hybrid did, and corrected for its size", "program": "Our DFT code, after the semilocal runs in VASP 6.6.1, with our own scripts for the search, the relaxations and the size correction", "known_error": "As it's run here, against 9 measured levels of interstitials (all in Si or Ge), this method was 0.23 eV off on average, or 20% of the gap (54% at worst), and mostly too high, where guessing mid-gap is 26% off. Any that it didn't find in the gap (2) count as at its edge. That missed our pass mark, since it lacked over a fifth of the levels. It gave no value for 1 more. The tests of the method as it's run here weren't blind: the calculation, and our rules for which values count, were refined after results on those cases had been seen, though nothing was fitted to them."}, "values": {"stable_charges": null, "transition_levels": null}}}, "agreement": "No functional gave this defect settled charges or levels, so there are none to compare.", "explaining_quantities": {"about": "These are for the first supercell, and the charges that came out stable, except those whose energy is only an estimate. Each functional relaxes from the last one's structure, and stops once it's predicted to gain under 8 meV more (16 in r²SCAN, after its first step), so distances may be a few hundredths of an Å off its own minimum, or still the last one's. One k-point can split bonds that should be equal, by as much as 6% for a soft centre in a narrow gap, and so a splitting of that size doesn't show a real distortion. A guest's move off its site may be false too. Orbitals are Kohn–Sham ones at the supercell's one k-point, which misses the band edges, and count from that functional's own valence-band top with no correction for the cell's charge, so they aren't transition levels. The nearest atoms needn't all be bonded.", "host_band_edges_on_r²SCAN's_structure_with_the_mean_potentials_aligned": {"r²SCAN": {"valence_band_top_eV": 0.0, "conduction_band_bottom_eV": 2.99}, "HSE06": {"valence_band_top_eV": -0.67, "conduction_band_bottom_eV": 3.04}}, "r²SCAN": {"moments_and_shares": "within VASP's atomic spheres", "by_charge": {"+3": {"is_settled": false, "nearest_atoms_Å": {"Al": [2.72, 2.72, 2.95, 3.23], "N": [2.92, 3.24, 3.26, 3.26, 3.29, 3.3, 3.32], "Y": [3.24]}, "largest_move_of_a_host_atom_Å": 3.21, "the_cell's_moment_μB": 1, "moment_on_the_guest_μB": 0.0, "highest_filled_orbital": {"eV": 0.53, "percent_on_the_guest": 0}, "lowest_empty_orbital": {"eV": 1.79, "percent_on_the_guest": 0}}, "0": {"is_settled": false, "nearest_atoms_Å": {"N": [2.5, 2.54, 2.54, 2.93, 2.94, 2.94], "Al": [2.5, 2.66, 2.67], "Y": [2.67, 3.06]}, "largest_move_of_a_host_atom_Å": 1.25, "the_cell's_moment_μB": 0, "highest_filled_orbital": {"eV": 0.21, "percent_on_the_guest": 3}, "lowest_empty_orbital": {"eV": 3.63, "percent_on_the_guest": 1}}}}, "HSE06": {"moments_and_shares": "Hirshfeld's and Voronoi's, in our DFT code", "by_charge": {"+3": {"is_settled": false, "nearest_atoms_Å": {"Al": [2.73, 2.75, 2.94, 3.22], "N": [3.02, 3.09, 3.24, 3.26, 3.29, 3.29, 3.32], "Y": [3.25]}, "largest_move_of_a_host_atom_Å": 3.32, "the_cell's_moment_μB": 1, "moment_on_the_guest_μB": 0.01, "highest_filled_orbital": {"eV": 0.74, "percent_on_the_guest": 0}, "lowest_empty_orbital": {"eV": 3.31, "percent_on_the_guest": 1}}, "0": {"is_settled": false, "nearest_atoms_Å": {"N": [2.5, 2.54, 2.54, 2.92, 2.93, 2.94], "Al": [2.51, 2.66, 2.67], "Y": [2.67, 3.08]}, "largest_move_of_a_host_atom_Å": 1.23, "the_cell's_moment_μB": 0, "highest_filled_orbital": {"eV": 0.2, "percent_on_the_guest": 3}, "lowest_empty_orbital": {"eV": 4.41, "percent_on_the_guest": 1}}}}, "DD-RSH-CAM": {"moments_and_shares": "Hirshfeld's and Voronoi's, in our DFT code", "by_charge": {"+3": {"is_settled": false, "nearest_atoms_Å": {"Al": [2.75, 2.76, 2.96, 3.21], "N": [3.03, 3.19, 3.24, 3.27, 3.29, 3.3, 3.34], "Y": [3.25]}, "largest_move_of_a_host_atom_Å": 3.32, "the_cell's_moment_μB": 1, "moment_on_the_guest_μB": 0.0, "highest_filled_orbital": {"eV": 0.77, "percent_on_the_guest": 0}, "lowest_empty_orbital": {"eV": 4.2, "percent_on_the_guest": 1}}, "0": {"is_settled": false, "nearest_atoms_Å": {"N": [2.5, 2.54, 2.55, 2.91, 2.94, 2.94], "Al": [2.51, 2.67, 2.68], "Y": [2.67, 3.1]}, "largest_move_of_a_host_atom_Å": 1.24, "the_cell's_moment_μB": 0, "highest_filled_orbital": {"eV": 0.21, "percent_on_the_guest": 3}, "lowest_empty_orbital": {"eV": 5.03, "percent_on_the_guest": 1}}, "-2": {"is_settled": false, "nearest_atoms_Å": {"Al": [2.55, 2.78, 2.87, 3.13], "N": [2.79, 2.86, 3.09], "Y": [3.15]}, "largest_move_of_a_host_atom_Å": 2.13, "the_cell's_moment_μB": 0, "highest_filled_orbital": {"eV": 2.55, "percent_on_the_guest": 1}, "lowest_empty_orbital": {"eV": 4.83, "percent_on_the_guest": 4}}}}}, "structure": {"host": {"relaxed_in": "r²SCAN", "relaxed_by": "our DFT code", "cell": {"a": 11.845, "b": 3.271, "c": 5.736, "beta": 118.34}, "sites": [["Y", "2a", 0, 0, 0], ["Al", "2a", 0.2359, 0, 0.8852], ["Al", "2a", 0.4979, 0, 0.4855], ["Al", "2a", 0.7508, 0, 0.414], ["N", "2a", 0.053, 0, 0.6809], ["N", "2a", 0.3036, 0, 0.2896], ["N", "2a", 0.5731, 0, 0.2669], ["N", "2a", 0.7878, 0, 0.784]], "starting_structure": "an ordered model of a disordered alloy, made by putting other elements into a structure from the Materials Project or the Crystallography Open Database and relaxing it with the learned potential PET-OMat"}, "defect_in_r²SCAN": {"supercell_vectors_Å": [[0.0, -9.812, 0.0], [9.133, 0.0, 5.029], [-8.634, -4.906, 5.067]], "the_16_nearest_atoms_from_the_guest_by_charge_Å": {"+3, not settled": [["Al", -1.4, -2.08, 1.06], ["Al", -1.37, 2.1, 1.05], ["N", 1.41, -0.81, -2.42], ["Al", 2.4, 0.05, 1.71], ["Al", 0.1, 0.28, -3.21], ["Y", -2.99, 0.04, -1.25], ["N", 3.24, 0.06, 0.15], ["N", -2.84, -1.59, 0.12], ["N", 1.0, 1.8, -2.53], ["N", -2.83, 1.67, 0.11], ["N", -0.18, -3.29, 0.28], ["N", -0.18, 3.31, 0.28], ["N", 1.8, -1.62, 2.28], ["N", 1.28, -2.18, -2.24], ["N", 1.78, 1.7, 2.32], ["Y", 2.78, 1.56, -1.28]], "0, not settled": [["N", 1.34, -0.01, 2.11], ["Al", -2.5, -0.01, 0.05], ["N", -1.77, 1.65, -0.75], ["N", -1.76, -1.67, -0.75], ["Al", 1.73, 1.59, 1.24], ["Y", 2.0, -0.01, -1.78], ["Al", 1.73, -1.61, 1.24], ["N", 2.43, 1.59, -0.43], ["N", 0.01, -0.01, -2.94], ["N", 2.43, -1.61, -0.43], ["Y", -0.65, 0.0, 2.99], ["Al", -0.96, 1.63, -2.51], ["Al", -0.96, -1.64, -2.51], ["N", -2.72, -0.01, 1.94], ["N", 0.98, 3.27, 1.68], ["N", 0.99, -3.29, 1.69]]}}}, "notes": {"on all the methods": ["Charges from +4 to −2 were calculated, in a supercell of 72 atoms whose images lie 9.8 Å apart. There, at one mean-value k-point, away from Γ, VASP relaxed 73 defect structures with PBEsol, and then, with r²SCAN, the best at each charge that the defect held. A relaxation stops, often at its first step in the second functional, once it is predicted to gain under 4 meV more in the first or 8 meV in the second (16 after its first step), and that gain is counted. One that runs out of steps may have up to 50 meV left. The size correction (after Kumagai and Oba) uses a static permittivity of 9.7 to 11.6 by axis.", "Only its likeliest places were calculated, so a lower one may have been missed.", "A guest that takes a host atom's site, and leaves that atom between the others, can count as this defect too, but the search often misses such forms. The values aren't compared with those of the two as separate defects, which may cost less.", "Only the nearest neighbours are listed, so longer bonds may be left out.", "Every value leaves out spin–orbit coupling, which in r²SCAN hardly changes the host's gap.", "The host was relaxed with its symmetry kept. On a coarser k-mesh that both codes took, VASP's gap with the supercell's PAW files differs from our DFT code's in HSE06 by −0.021 eV (−0.6%), and in DD-RSH-CAM by −0.032 eV (−0.8%).", "DD-RSH-CAM's share of exact exchange comes from the electronic permittivity in r²SCAN, and wasn't made self-consistent. Fitted to the screening in the random-phase approximation on r²SCAN's bands, its inverse range is 1.39 Å⁻¹.", "The search can miss a lower structure. In the quickest 59 settled defects of a random sample, twelve further random starting structures at each charge that they held lowered the least energy at some Fermi level by over 0.1 eV in 8, in r²SCAN's first supercell, and by up to 1.3 eV (26% of that gap). This record's search had no such random structures.", "To scale any error here, 0.1 eV is 2.7% of this crystal's gap in HSE06. The tests and other runs of ours that the methods' notes cite mostly used earlier builds of the programs."], "on r²SCAN": ["Where this defect is positive, the Ar atom itself probably stays neutral, and the carriers lie mostly on the host's atoms, so those levels aren't Ar's own. It wasn't tested whether the same distortion would hold them without the Ar, and no barrier to it was calculated.", "The band edges are HSE06's, by our DFT code, 3.7 eV apart, with the top placed by VASP. Aligned by the mean electrostatic potential, HSE06's valence-band top lies 0.67 eV below r²SCAN's, and its conduction-band bottom 0.05 eV above r²SCAN's, whose gap is 2.99 eV with the supercell's settings. Unless it is said below, a deep level stays put while those edges move, so its depth changes by that edge's shift.", "The defect's levels aren't settled, since at a charge of +2, 0, −1 and −2 a rearrangement reached the far half of the cell. Started from the same rearrangement, the perfect supercell gains nothing that matters in PBEsol, so the rearrangement is the defect's own, and reaches too far for this cell.", "The study goes on without counting those runs of the defect, so none of the numbers below is settled. As the Fermi level rises through the gap, the defect's charge goes from +3 to 0. (+3/0) lies 0.98 eV above the valence-band top and 2.73 eV below the conduction-band bottom. It takes more than one electron at once (negative U), and there the charge +2 lies 0.20 eV higher and +1 lies 1.37 eV higher.", "At a charge of 0, it has 3 Al at 2.50 to 2.67 Å, 6 N at 2.50 to 2.94 Å and 2 Y at 2.67 to 3.06 Å, and 2 Al atoms have moved 1.2 Å away from it. At a charge of +3, with one unpaired electron and 81% of the atoms' spin on two N, it has 4 Al at 2.72 to 3.23 Å, 6 N at 2.92 to 3.30 Å and 3 Y at 3.24 to 3.70 Å, and one N atom has moved 3.2 Å away from it, and two N have formed a bond of 1.39 Å.", "Formation energy, not settled: 4.59 eV with the Fermi level in mid-gap (1.64 eV at the valence-band top and 4.59 eV at the conduction-band bottom), under the conditions of growth that favour the defect most, with a chemical potential, counted from the element at 0 K, of 0.00 eV for Ar, in equilibrium with elemental Ar.", "At a charge of +3 the defect can capture an electron from the conduction-band bottom, which frees 2.53 eV. Its luminescence isn't settled, since its levels aren't, so these numbers are only for information. The atoms then rearrange, by 20.7 amu^½ Å in mass-weighted distance, and give 0.94 eV to phonons, so the emission peaks at 1.60 eV. Of that relaxation, 0.07 eV is the correction for the cell's size, mostly for the ions' polarisation beyond it. The motion and its forces are only those within the cell. An atom moves by 1.5 Å or more, even to the nearest copy of the final structure. By the forces that set off that motion, the phonons' mean energy is 74 meV, and so the Huang–Rhys factor is 13. That makes the band 0.62 eV wide at half its height in the cold, and 0.66 eV at 300 K. The two states' parabolas cross 0.68 eV up, which is the classical barrier to capture without light. Any error in HSE06's gap passes into these energies. This capture is at the level (+3/+2), 1.18 eV above the valence-band top and 2.53 eV below the conduction-band bottom. That isn't among the levels above, since the state at a charge of +2 misses being stable by 0.20 eV where it comes nearest. In that state, it has 5 N at 2.46 to 2.91 Å, 3 Al at 2.52 to 2.91 Å and 1 Y at 2.85 Å, and one N atom has moved 1.4 Å away from it, and two N have formed a bond of 1.60 Å.", "At a charge of +4, +2, 0, −1 and −2 at least one starting structure didn't settle, or moved atoms too far out for this cell, and is left out.", "These further numbers aren't settled. States at a charge of +2, 0, −1 and −2 aren't counted, since a rearrangement reached the far half of the cell. If they are counted, then by r²SCAN's own states, at +4, +3, +2, +1, 0, −1 and −2, (+3/+2) lies 0.62 eV above the valence-band top, (+2/0) lies 0.90 eV above the valence-band top, (0/−2) lies 0.34 eV below the conduction-band bottom and the uncounted state at a charge of −1 misses being stable by 0.45 eV. The formation energy in mid-gap is then 4.07 eV, under the conditions of growth that favour the defect most.", "The chemical potentials rest on energies at 0 K in r²SCAN, by our DFT code, of the elements, the host and any competing phases, each relaxed within its symmetry and searched for lower magnetic states in small cells. Those phases were picked from lists of known and predicted crystals by earlier calculations and learned potentials' estimates, so one may have been missed. Unmeasured cells that seem to be only the host with a little of the guest weren't counted.", "At a charge of +3 it has in effect taken one N's site in the first supercell, so the atom without a site is the host's."], "on HSE06": ["Where this defect is positive, the Ar atom itself probably stays neutral, and the carriers lie mostly on the host's atoms, so those levels aren't Ar's own. It wasn't tested whether the same distortion would hold them without the Ar, and no barrier to it was calculated.", "The defect's levels aren't settled, since at a charge of +2, 0, −1 and −2 a rearrangement reached the far half of the cell. Started from the same rearrangement, the perfect supercell gains nothing that matters in PBEsol, so the rearrangement is the defect's own, and reaches too far for this cell. The study goes on without counting those runs of the defect, so none of the numbers below is settled.", "Our DFT code then relaxed the perfect cell and twelve of the defect's structures in HSE06, on the same lattice. The perfect cell's atoms moved by up to 0.01 Å, which gained 0.02 eV, and the defect's structures were given the same moves beforehand. The valence-band top and the gap of 3.73 eV are HSE06's by our DFT code for the crystal's own cell, whose atoms were relaxed likewise, but on a k-mesh and with its symmetry kept. That widened the gap by 0.02 eV.", "At each structure's end our DFT code searched for a lower electronic state, with the net spin free. The atoms were held in that search, so it can miss a state that is lower only once they have moved. For the states that count it found none more than 0.03 eV lower.", "At a charge of +3 the defect was also relaxed from the structure and spin that it has in DD-RSH-CAM, which gave the state that counts, whose gain on relaxing is from there.", "As the Fermi level rises through the gap, the defect's charge goes from +3 to 0. (+3/0) lies 1.05 eV above the valence-band top and 2.68 eV below the conduction-band bottom. It takes more than one electron at once (negative U), and there the charge +2 lies 0.28 eV higher and +1 lies 1.62 eV higher.", "Counting from the valence-band top, the study from r²SCAN's energies, in HSE06's gap of 3.71 eV on r²SCAN's structure, has (+3/0) at 0.98 eV.", "At a charge of 0, it has 6 N at 2.50 to 2.94 Å, 3 Al at 2.51 to 2.67 Å and 1 Y at 2.67 Å, and 2 Al atoms have moved 1.2 Å away from it. At a charge of +3, with one unpaired electron and 76% of the atoms' spin on two N, it has 4 Al at 2.73 to 3.22 Å, 8 N at 3.02 to 3.33 Å and 3 Y at 3.25 to 3.69 Å, and one N atom has moved 3.3 Å away from it, and two N have formed a bond of 1.35 Å.", "The defect's own relaxation in HSE06 gained 0.03 eV at +4, 0.05 eV at +3, 0.03 eV at +2, 0.02 eV at +1, 0.02 eV at 0, 0.01 eV at −1 and 0.01 eV at −2.", "At a charge of +3 the defect can capture an electron from the conduction-band bottom, which frees 2.40 eV. Its luminescence isn't settled, since its levels aren't, so these numbers are only for information. The atoms then rearrange, by 20.4 amu^½ Å in mass-weighted distance, and give 1.18 eV to phonons, so the emission peaks at 1.22 eV. Of that relaxation, 0.02 eV is the correction for the cell's size, mostly for the ions' polarisation beyond it. The motion and its forces are only those within the cell. An atom moves by 1.5 Å or more, even to the nearest copy of the final structure. By the forces that set off that motion, the phonons' mean energy is 73 meV, and so the Huang–Rhys factor is 16. That makes the band 0.69 eV wide at half its height in the cold, and 0.73 eV at 300 K. The two states' parabolas cross 0.32 eV up, which is the classical barrier to capture without light. Any error in HSE06's gap passes into these energies. This capture is at the level (+3/+2), 1.33 eV above the valence-band top and 2.40 eV below the conduction-band bottom. That isn't among the levels above, since the state at a charge of +2 misses being stable by 0.28 eV where it comes nearest. In that state, it has 5 N at 2.46 to 2.89 Å, 3 Al at 2.54 to 2.90 Å and 1 Y at 2.87 Å, and one N atom has moved 1.5 Å away from it, and two N have formed a bond of 1.59 Å.", "At a charge of +4, +2, 0, −1 and −2 at least one starting structure didn't settle, or moved atoms too far out for this cell, and is left out.", "These further numbers aren't settled. States at a charge of +2, 0, −1 and −2 aren't counted, since a rearrangement reached the far half of the cell before the hybrid's own relaxation. If they are counted, then by HSE06's own states, at +4, +3, +2, +1, 0, −1 and −2, (+3/+2) lies 0.77 eV above the valence-band top, (+2/0) lies 0.89 eV above the valence-band top, (0/−2) lies 0.40 eV below the conduction-band bottom and the uncounted state at a charge of −1 misses being stable by 0.41 eV.", "At a charge of +3 it has in effect taken one N's site in the first supercell, so the atom without a site is the host's."], "on DD-RSH-CAM": ["Where this defect is positive or negative, the Ar atom itself probably stays neutral, and the carriers lie mostly on the host's atoms, so those levels aren't Ar's own. It wasn't tested whether the same distortion would hold them without the Ar, and no barrier to it was calculated.", "The defect's levels aren't settled, since at a charge of +2, 0, −1 and −2 a rearrangement reached the far half of the cell. Started from the same rearrangement, the perfect supercell gains nothing that matters in PBEsol, so the rearrangement is the defect's own, and reaches too far for this cell. The study goes on without counting those runs of the defect, so none of the numbers below is settled.", "Our DFT code then relaxed the perfect cell and twelve of the defect's structures in DD-RSH-CAM, on the same lattice. The perfect cell's atoms moved by up to 0.01 Å, which gained 0.03 eV, and the defect's structures were given the same moves beforehand. The valence-band top and the gap of 4.26 eV are DD-RSH-CAM's by our DFT code for the crystal's own cell, whose atoms were relaxed likewise, but on a k-mesh and with its symmetry kept. That widened the gap by 0.04 eV. DD-RSH-CAM's share of exact exchange falls from 100% at short range to 20% at long range, which is the inverse of the crystal's electronic permittivity, and is half way between at 0.3 Å.", "At each structure's end our DFT code searched for a lower electronic state, with the net spin free. The atoms were held in that search, so it can miss a state that is lower only once they have moved. For the states that count it found none more than 0.03 eV lower.", "At a charge of +3 the defect was also relaxed from the structure and spin that it has in HSE06, which gave no clearly lower state that it holds tightly.", "As the Fermi level rises through the gap, the defect's charge goes from +3 to 0, then −2. (+3/0) lies 1.54 eV above the valence-band top and 2.72 eV below the conduction-band bottom. It takes more than one electron at once (negative U), and there the charge +2 lies 0.31 eV higher and +1 lies 1.66 eV higher. (0/−2) lies 4.25 eV above the valence-band top and 0.01 eV below the conduction-band bottom. It takes more than one electron at once (negative U), and there the charge −1 lies 0.28 eV higher.", "Counting from the valence-band top, the study from r²SCAN's energies, in HSE06's gap of 3.7 eV, has (+3/0) at 0.98 eV. That puts (+3/0) 2.73 eV below HSE06's conduction-band bottom.", "At a charge of 0, it has 6 N at 2.50 to 2.94 Å, 3 Al at 2.51 to 2.68 Å and 1 Y at 2.67 Å, and 2 Al atoms have moved 1.2 Å away from it. At a charge of −2, it has 5 Al at 2.55 to 3.44 Å, 3 N at 2.79 to 3.09 Å and 4 Y at 3.15 to 3.50 Å, and one N atom has moved 2.1 Å away from it. At a charge of +3, with one unpaired electron and 79% of the atoms' spin on two N, it has 4 Al at 2.75 to 3.21 Å, 9 N at 3.03 to 3.34 Å and 3 Y at 3.25 to 3.67 Å, and one N atom has moved 3.3 Å away from it, and two N have formed a bond of 1.34 Å.", "The defect's own relaxation in DD-RSH-CAM gained 0.05 eV at +4, 0.15 eV at +3, 0.05 eV at +2, 0.04 eV at +1, 0.04 eV at 0, 0.03 eV at −1 and 0.03 eV at −2.", "At a charge of +3 the defect can capture an electron from the conduction-band bottom, which frees 2.41 eV. Its luminescence isn't settled, since its levels aren't, so these numbers are only for information. The atoms then rearrange, by 20.5 amu^½ Å in mass-weighted distance, and give 1.18 eV to phonons, so the emission peaks at 1.23 eV. Of that relaxation, 0.03 eV is the correction for the cell's size, mostly for the ions' polarisation beyond it. The motion and its forces are only those within the cell. An atom moves by 1.5 Å or more, even to the nearest copy of the final structure. By the forces that set off that motion, the phonons' mean energy is 74 meV, and so the Huang–Rhys factor is 16. That makes the band 0.70 eV wide at half its height in the cold, and 0.74 eV at 300 K. The two states' parabolas cross 0.32 eV up, which is the classical barrier to capture without light. Any error in DD-RSH-CAM's gap passes into these energies. This capture is at the level (+3/+2), 1.85 eV above the valence-band top and 2.41 eV below the conduction-band bottom. That isn't among the levels above, since the state at a charge of +2 misses being stable by 0.31 eV where it comes nearest. In that state, it has 5 N at 2.46 to 2.91 Å, 3 Al at 2.55 to 2.92 Å and 1 Y at 2.87 Å, and one N atom has moved 1.5 Å away from it, and two N have formed a bond of 1.58 Å.", "At a charge of +4, +2, 0, −1 and −2 at least one starting structure didn't settle, or moved atoms too far out for this cell, and is left out. That near the conduction-band bottom, and at so high a charge, (0/−2) may not lie in the gap at all, given the error of the correction for the cell's size.", "These further numbers aren't settled. States at a charge of +2, 0, −1 and −2 aren't counted, since a rearrangement reached the far half of the cell before the hybrid's own relaxation. If they are counted, then by DD-RSH-CAM's own states, at +4, +3, +2, +1, 0, −1 and −2, (+3/+2) lies 1.11 eV above the valence-band top, (+2/0) lies 1.41 eV above the valence-band top, (0/−2) lies 0.49 eV below the conduction-band bottom and the uncounted state at a charge of −1 misses being stable by 0.32 eV.", "At a charge of +3 and −2 it has in effect taken one N's site in the first supercell, so the atom without a site is the host's."]}, "run_times": ["HSE06 single point, with a search for lower states, in our DFT code, 2 runs (72 to 73 atoms): 89 to 175 s each on 8 vCPUs (AMD EPYC).", "HSE06 relaxation, with a search for lower states, in our DFT code, 14 runs (72 to 73 atoms): 117 to 1,082 s each on 8 vCPUs (AMD EPYC, Intel Xeon).", "HSE06 band edges of the host in our DFT code (8 atoms): 15 s on 16 vCPUs (AMD EPYC).", "HSE06 relaxation of the host's own cell in our DFT code (8 atoms): 34 s on 8 vCPUs (AMD EPYC).", "HSE06 band edges of the host in our DFT code (8 atoms): 35 s on 8 vCPUs (Intel Xeon).", "DD-RSH-CAM single point, with a search for lower states, in our DFT code, 2 runs (72 to 73 atoms): 239 to 261 s each on 8 vCPUs (AMD EPYC, Intel Xeon).", "DD-RSH-CAM relaxation, with a search for lower states, in our DFT code, 14 runs (72 to 73 atoms): 179 to 2,618 s each on 8 vCPUs (AMD EPYC, Intel Xeon).", "DD-RSH-CAM band edges of the host in our DFT code (8 atoms): 25 s on 16 vCPUs (AMD EPYC).", "DD-RSH-CAM relaxation of the host's own cell in our DFT code (8 atoms): 42 s on 8 vCPUs (AMD EPYC).", "DD-RSH-CAM band edges of the host in our DFT code (8 atoms): 39 s on 8 vCPUs (AMD EPYC)."]}